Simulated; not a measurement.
{"formula": "ZrNiIr", "space_group": "P6_3/mmc", "property": "Bader charges", "method": {"name": "r²SCAN, with Bader's analysis of the density", "program": "our DFT code", "known_error": "In our tests on over 100 crystals, our DFT code's and VASP's mean charges of an element differed by 0.01 e in the median, and by about 0.3 e at most, in perchlorates, where our DFT code's match a calculation with all the electrons."}, "notes": ["A Bader charge is not an oxidation state: in a salt it's usually smaller, and in an alloy it also counts how the atoms share the space.", "Our own script averages the atoms' charges, and gives any maximum of the density on a bond between two like atoms of a non-metal or metalloid to those atoms.", "Electrons between the atoms, as in an electride, count as an atom's unless the density has a maximum there.", "The values leave out spin–orbit coupling."], "structure": {"cell": {"a": 4.354, "c": 5.468}, "sites": [["Zr", "2c", "1/3", "2/3", 0.25], ["Ni", "2d", "1/3", "2/3", 0.75], ["Ir", "2a", 0, 0, 0]], "relaxed_in": "r²SCAN", "starting_structure": "a calculated one from the Open Quantum Materials Database"}, "values": {"mean_charges_e": {"Zr": 1.73, "Ni": -0.5, "Ir": -1.23}, "mean_basin_volumes_Å3": {"Zr": 11.9, "Ni": 13.0, "Ir": 20.1}}, "ground_state": {"method": "r²SCAN", "program": "our DFT code", "energy_above_hull_meV_per_atom": 0, "magnetic_order": "none"}, "run_times": {"this_property": ["Our DFT code, r²SCAN single point with Bader charges (6 atoms, 1,296 k-points): 13 s on 4 vCPUs (AMD EPYC)."]}}